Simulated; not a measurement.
{"formula": "Ca3Mn(SO4)2(OH)6·3H2O", "space_group": "P6_3/mmc", "property": "dielectric response", "method": {"name": "r²SCAN+U (U = 1.7 eV on Mn) finite displacements for the vibrations and the Born charges, by forces and Berry phases, and HSE06 perturbation theory for the electronic permittivity, at 0 K, in its magnetic order", "program": "dft", "known_error": "In our tests of this method on magnetic insulators in which HSE06 gave a value, most of them with a U, the electronic permittivity was typically 5% from the measured one (12 crystals, whose mean errors reached 10%), and the static one typically 7% (15, many measured at room temperature, whose mean errors reached 21%), but no tested crystal was molecular or hydrogen-bonded."}, "notes": ["Perturbation theory here doesn't take r²SCAN with spin, so the electronic permittivity is HSE06's, on the same structure.", "Harmonic stretches of bonds to H lie several per cent above the real ones.", "Any group that turns in the real crystal, and would add to the static permittivity, is held here in one orientation.", "The indices and the reflectance, at normal incidence, hold well below the gap and above the vibrations, and the polarisability is by Clausius and Mossotti's relation. A single permittivity is a mean over directions, and the single index and the reflectance follow from the mean electronic permittivity. The principal indices are listed lowest first, and the birefringence is their spread.", "Tensors have x along a and y in the plane of a and b, and a Born tensor is that of the atom at its site's listed position, with a row for each direction of the field. An element's sites are numbered in the structure's order.", "The listed frequencies are harmonic, at Γ and transverse, with each degenerate set given once. Stability away from Γ wasn't calculated.", "The remaining notes are on the crystal's structure and ground state.", "The crystal's relaxation began in space group P-62c with 70 atoms in the primitive cell, and ended within 0.03 Å of the higher symmetry of space group P6_3/mmc.", "In our tests on oxides, the gap in r²SCAN with a U missed measured ones by 0.5 eV on average, and was about as often too wide as too narrow.", "r²SCAN+U can choose the wrong magnetic order, or give one to a crystal that really has none."], "caution": "The crystal's structure or ground state is in some doubt; see the notes after the results.", "structure": {"cell": {"a": 8.484, "c": 10.794}, "sites": [["Ca", "6h", 0.1514, 0.3028, 0.25], ["Mn", "2a", 0, 0, 0], ["H", "12k", 0.156, 0.312, 0.5584], ["H", "12k", 0.4495, 0.899, 0.6808], ["S", "4f", "1/3", "2/3", 0.025], ["O", "4f", "1/3", "2/3", 0.6125], ["O", "6h", 0.5076, 0.0152, 0.25], ["O", "12k", 0.1017, 0.2034, 0.6105], ["O", "12k", 0.2381, 0.4762, 0.0683]], "relaxed_in": "r²SCAN+U (U = 1.7 eV on Mn)", "starting_structure": "a measured one from the Crystallography Open Database"}, "values": {"static_permittivity": 6.23, "electronic_permittivity": 2.63, "ionic_permittivity": 3.59, "refractive_index": 1.62, "principal_refractive_indices": [1.614, 1.614, 1.639], "birefringence": 0.025, "reflectance_below_the_gap": 0.056, "electronic_polarisability_Å3_per_formula_unit": 28.3, "static_permittivity_tensor": [[6.68, 0, 0], [0, 6.68, 0], [0, 0, 5.33]], "electronic_permittivity_tensor": [[2.6, 0, 0], [0, 2.6, 0], [0, 0, 2.69]], "born_charges_e": [{"site": "Ca", "mean": 2.44, "tensor": [[1.79, 0, 0], [0, 2.61, 0], [0, 0, 2.91]]}, {"site": "Mn", "mean": 3.09, "tensor": [[3.05, 0, 0], [0, 3.05, 0], [0, 0, 3.17]]}, {"site": "H1", "mean": 0.53, "tensor": [[0.33, 0, 0], [0, 0.94, -0.53], [0, -0.2, 0.33]]}, {"site": "H2", "mean": 0.58, "tensor": [[0.41, 0, 0], [0, 0.72, 0.29], [0, 0.34, 0.62]]}, {"site": "S", "mean": 3.8, "tensor": [[3.98, 0, 0], [0, 3.98, 0], [0, 0, 3.46]]}, {"site": "O1", "mean": -1.6, "tensor": [[-1.26, 0, 0], [0, -1.26, 0], [0, 0, -2.28]]}, {"site": "O2", "mean": -1.11, "tensor": [[-1.18, 0, 0], [0, -1.03, 0], [0, 0, -1.13]]}, {"site": "O3", "mean": -1.4, "tensor": [[-1.05, 0, 0], [0, -1.74, -0.33], [0, -0.45, -1.42]]}, {"site": "O4", "mean": -1.63, "tensor": [[-0.93, 0, 0], [0, -2.6, 0.4], [0, 0.46, -1.34]]}], "infrared_active_frequencies_cm-1": [124, 153, 168, 169, 176, 206, 259, 268, 284, 337, 367, 374, 438, 457, 549, 563, 616, 618, 668, 867, 997, 1014, 1057, 1120, 1164, 1651, 3513, 3523, 3531, 3581], "permittivity_that_each_adds": [0.26, 0.83, 0.02, 0.01, 0.15, 0.61, 0.02, 0.56, 0.02, 0.09, 0.09, 0.01, 0.09, 0.01, 0.05, 0.17, 0.03, 0.02, 0.19, 0.02, 0.0, 0.0, 0.02, 0.09, 0.16, 0.02, 0.02, 0.0, 0.02, 0.01], "other_optical_frequencies_cm-1": [62, 87, 89, 91, 92, 101, 111, 120, 126, 129, 129, 130, 133, 138, 151, 158, 161, 161, 172, 174, 201, 208, 211, 218, 222, 223, 227, 245, 249, 254, 255, 259, 264, 269, 271, 275, 280, 287, 289, 293, 344, 355, 363, 365, 367, 380, 403, 411, 431, 453, 455, 457, 472, 491, 536, 557, 563, 572, 580, 592, 616, 621, 621, 622, 623, 631, 647, 647, 704, 714, 719, 746, 759, 760, 784, 824, 841, 848, 999, 1013, 1015, 1015, 1016, 1028, 1028, 1032, 1047, 1134, 1141, 1145, 1150, 1154, 1182, 1658, 1698, 1699, 3513, 3516, 3518, 3519, 3519, 3522, 3531, 3537, 3541, 3570, 3589, 3590], "highest_polar_longitudinal_frequency_cm-1": 3610}, "measured": ["Measured on Ca3Mn(OH)6(SO4)2(H2O)3 (P-62c): refractive index 1.656 (at 589 nm, middle principal value).", "Measured on Ca3Mn(SO4)2(OH)6(H2O)3 (despujolsite, P-62c): refractive index 1.656 (single crystal, at 589 nm, in the basal plane)."], "ground_state": {"method": "r²SCAN+U", "program": "dft", "energy_above_hull_meV_per_atom": 0, "magnetic_order": "antiferromagnetic", "kind_of_order_is_decided_in_this_method": false}, "notes_on_the_results": {"notes": ["Of the 3.59 that the ions add to the mean permittivity, 0.83 comes from the vibration at 153 cm⁻¹ (kinetic energy 56% O, 23% Ca and 15% S), 0.61 from that at 206 cm⁻¹ (68% Ca, 20% O and 11% Mn) and 0.56 from that at 268 cm⁻¹ (56% Ca and 32% O). The lowest vibration that adds 0.1 or more is at 124 cm⁻¹ (91% O), and adds 0.26. The polar vibrations' mean frequency, weighted by what each adds and taken over inverse squares, is 207 cm⁻¹.", "The lowest optical vibration's kinetic energy is 80% O and 18% Ca, and the highest one's 93% H.", "The structure's symmetry forbids piezoelectricity.", "For comparison, the crystal was relaxed again and calculated wholly in PBEsol, with a U of 3.9 eV on Mn. Its volume there is 1.4% smaller. Its gap on the k-mesh is then 2.89 eV. That gives a mean electronic permittivity of 2.91 and a static one of 6.89, with the lowest vibration at 64 cm⁻¹. That relaxation, and any run in PBEsol with phonons or Berry phases, count in this record's times, but not in its values.", "The remaining notes are on the crystal's structure and ground state.", "The magnetic order is undecided, since the lowest states are too close to rank with confidence.", "The gap depends on the order: in r²SCAN+U and on the same k-points, another state, with a net moment of 3.0 μB per formula unit, has a gap that is 0.18 eV narrower."]}, "run_times": {"this_property": ["r²SCAN+U finite-difference Γ-point phonons with their ground state (70 atoms, 3×3×3 k-mesh, spin-polarised): 31 min on 16 vCPUs (Intel Xeon).", "r²SCAN+U single point with Berry-phase polarisation, 28 runs (70 atoms, 3×3×3 k-mesh, spin-polarised): 9 to 74 s each on 16 vCPUs, summing to 20 min.", "HSE06 single point (70 atoms, 2×2×2 k-mesh, spin-polarised): 27 s on 16 vCPUs (AMD EPYC).", "HSE06 DFPT permittivity and Born charges with their ground state (70 atoms, 2×2×2 k-mesh, further k-points of its own for the field's response, spin-polarised): 8.4 min on 32 vCPUs (Intel Xeon).", "PBEsol+U single point, 2 runs (70 atoms, spin-polarised): 16 s (3×3×3 k-mesh) and 23 s (100 k-points) on 16 vCPUs (AMD EPYC).", "PBEsol+U relaxation (70 atoms, 3×3×3 k-mesh, spin-polarised, 8 steps): 32 s on 16 vCPUs (AMD EPYC).", "PBEsol+U single point with band energies, 2 runs (70 atoms, 100 k-points, spin-polarised): 41 s (bands at 27 k-points) and 56 s (bands at 35 k-points) on 16 vCPUs (AMD EPYC).", "PBEsol+U DFPT Γ-point phonons, permittivity and Born charges with their ground state (70 atoms, 48 k-points, further k-points of its own for the field's response, spin-polarised): 14 min on 16 vCPUs (Intel Xeon).", "Together these used 22 vCPU-hours."]}}